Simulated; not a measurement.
{"formula": "V2B", "space_group": "I4/mcm", "property": "plasma frequency and Fermi velocity", "method": {"name": "r²SCAN", "program": "The DFT code and BoltzTraP2 26.3.1", "known_error": "In our tests on 28 metals, its plasma frequencies missed the measured ones by 13% in the median and were mostly too high, most of all in the magnets Fe and FeSn, at 1.7 and 2.6 times the measured."}, "notes": ["BoltzTraP2 interpolated the bands from 288 irreducible k-points. The sums over the Fermi surface are at 300 K, without spin–orbit coupling. The plasma frequency is Drude's, unscreened. All electrons are taken to have one mean free path λ, which isn't calculated. Correlations that make electrons heavier are left out."], "structure": {"cell": {"a": 5.326, "c": 4.401}, "sites": [["V", "8h", 0.1646, 0.6646, 0], ["B", "4a", 0, 0, 0.25]], "relaxed_in": "r²SCAN", "starting_structure": "a calculated one from the Alexandria database"}, "values": {"plasma_frequency_eV": 4.08, "rms_fermi_velocity_1e5_m_per_s": 3.36, "resistivity_times_mean_free_path_1e-16_ohm_m2": 10.3, "lowest_plasma_frequency_eV": 3.4, "highest_plasma_frequency_eV": 5.17, "resistivity_times_mean_free_path_along_best_axis_1e-16_ohm_m2": 6.56, "resistivity_times_mean_free_path_along_worst_axis_1e-16_ohm_m2": 14.4}, "ground_state": {"method": "r²SCAN", "program": "dft", "energy_above_hull_meV_per_atom": 55, "magnetic_order": "none"}, "notes_on_the_results": {"notes": ["The plasma frequency is 3.40 eV in the ab plane and 5.17 along c, with a root mean square of 4.08. On their own k-mesh, these sums have 0.59 states per eV and atom at the Fermi level.", "The resistivity times λ is 14.4 × 10⁻¹⁶ Ω m² in the ab plane and 6.56 along c, with a harmonic mean of 10.3."]}, "run_times": {"this_property": ["r²SCAN single point with band energies, 3 runs (6 atoms, 9×9×9 k-mesh): from 10 s (bands at 126 k-points) to 12 s (bands at 288 k-points) on 4 vCPUs (AMD EPYC), summing to 32 s.", "BoltzTraP2, band interpolation and Boltzmann transport, 2 runs (6 atoms, 5 bands): 4 s (126 irreducible k-points) and 5 s (288 irreducible k-points) on 4 vCPUs (Intel Xeon).", "Together these used 2.7 vCPU-minutes."]}}